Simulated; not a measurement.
{"formula": "Na3Sc2V3O12", "space_group": "Ia-3d", "property": "band gap", "method": {"name": "HSE06, without phonons or spin–orbit coupling, but for the values that name the coupling", "program": "dft"}, "values": {"band_gap_eV": 4.8, "gap_type": "direct", "valence_top_at": "Γ", "conduction_bottom_at": "Γ", "least_direct_gap_eV": 4.8, "band_gap_with_spin_orbit_eV": 4.8}, "structure": {"cell": {"a": 12.572}, "sites": [["Na", "24c", 0.125, 0, 0.25], ["Sc", "16a", 0, 0, 0], ["V", "24d", 0.375, 0, 0.25], ["O", "96h", 0.041, 0.0487, 0.6543]], "relaxed_in": "r²SCAN", "starting_structure": "a calculated one from the Materials Project"}, "ground_state": {"method": "r²SCAN", "program": "dft", "energy_above_hull_meV_per_atom": 0, "band_gap_eV": 3.6, "magnetic_order": "none"}, "notes_on_the_results": {"notes": ["Spin–orbit coupling doesn't change the gap in r²SCAN on this structure, and so is taken not to change HSE06's."], "on_the_method": {"known_error": "In our tests on 35 oxides of early transition metals to which it gave over 4 eV, HSE06's gap was always wider than the measured one, mostly an edge of absorption, by 1.0 eV on average."}}, "run_times": {"this_property": ["HSE06 single point with band energies (80 atoms, 2×2×2 k-mesh, bands at 1 k-point): 50 s on 32 vCPUs (Intel Xeon).", "r²SCAN+SOC single point with band energies (80 atoms, 3×3×3 k-mesh, with a search for the band edges over many further k-points): 44 s on 16 vCPUs (AMD EPYC).", "Together these used 38 vCPU-minutes.", "Of these, the runs added for a study of the band edges with spin–orbit coupling (methods run: r²SCAN+SOC) used 12 vCPU-minutes.", "A calculation may also rest on runs that weren't added for it."]}}